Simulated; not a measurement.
{"formula": "Ba8HfTi7O24", "space_group": "I4mm", "property": "phonon spectrum", "method": {"name": "harmonic phonons by finite displacements in r²SCAN", "program": "Our DFT code for the forces and phonopy 4.13 for the interpolation, with our own scripts for the force constants and sums", "known_error": "In our tests of r²SCAN, 11 of 136 crystals with a measured structure had an imaginary mode, and in 7 crystals whose lowest mode was at 20i to 73i cm⁻¹, VASP's lay within 9 cm⁻¹ of it."}, "notes": ["The force constants are from frozen waves at 4 distinct wavevectors, on a superlattice that is at least 16 Å across.", "The LO–TO splitting is from Born charges and ε∞ found by perturbation theory in our DFT code with r²SCAN.", "The zone's boundary is listed only where a wave doubles the cell.", "But for a few atoms, the crystal's cell is nearly 8 copies of a smaller one.", "The smaller cell's bands and phonon branches are folded into this one's zone, so a gap may be direct, or a state or mode lie at Γ, only by that folding.", "The dispersion's lines are in the reciprocal axes of the conventional cell, and run from Γ up to the wave that doubles the primitive cell. A point with * is interpolated, which is least sure for the lowest branches, and can make a real mode imaginary. At ζ = 0 the longitudinal modes have their shift for that direction. Only the lowest and the highest modes are listed, and … stands for the rest.", "A negative frequency is an imaginary one.", "Wavevectors q are in the reciprocal axes of the conventional cell.", "The values leave out spin–orbit coupling.", "The remaining notes are on the crystal's structure and ground state.", "The gap in r²SCAN is typically 20 to 30% too narrow, by our tests."], "caution": "Some of these results are doubtful; see the notes after them.", "structure": {"cell": {"a": 8.004, "c": 16.408}, "sites": [["Ba", "8c", 0.2456, 0.2456, 0], ["Ba", "8c", 0.2483, 0.2483, 0.2525], ["Hf", "2a", 0, 0, 0.6262], ["Ti", "2a", 0, 0, 0.1311], ["Ti", "2a", 0, 0, 0.3797], ["Ti", "2a", 0, 0, 0.877], ["Ti", "4b", 0, 0.5, 0.1319], ["Ti", "4b", 0, 0.5, 0.3809], ["O", "2a", 0, 0, 0.2435], ["O", "2a", 0, 0, 0.4927], ["O", "2a", 0, 0, 0.7496], ["O", "2a", 0, 0, 0.9913], ["O", "4b", 0, 0.5, 0.2432], ["O", "4b", 0, 0.5, 0.4914], ["O", "8d", 0.2488, 0, 0.3715], ["O", "8d", 0.2488, 0, 0.1221], ["O", "8d", 0.2513, 0, 0.8718], ["O", "8d", 0.2582, 0, 0.6202]], "relaxed_in": "r²SCAN", "starting_structure": "an ordered model of a disordered alloy, made by putting other elements into a structure from the Materials Project or the Crystallography Open Database and relaxing it with the learned potential PET-OMat"}, "values": {"has_imaginary_modes": true, "most_imaginary_frequency_cm-1": -179, "most_imaginary_at": "Γ", "highest_frequency_cm-1": 802, "optical_frequencies_at_gamma_cm-1": [-179, -179, -162, -162, -144, -144, 100, 100, 101, 101, 101, 104, 106, 106, 107, 107, 108, 109, 109, 110, 116, 118, 119, 126, 131, 131, 137, 137, 148, 157, 163, 173, 173, 173, 173, 176, 196, 196, 198, 198, 204, 213, 224, 226, 228, 228, 232, 232, 253, 253, 267, 271, 271, 278, 278, 281, 287, 287, 298, 298, 299, 299, 311, 317, 326, 328, 328, 338, 341, 341, 347, 347, 347, 349, 355, 359, 365, 382, 382, 389, 389, 394, 394, 410, 410, 421, 421, 425, 425, 430, 432, 435, 435, 453, 453, 466, 471, 480, 495, 496, 496, 500, 500, 506, 506, 526, 537, 544, 563, 582, 698, 705, 721, 735, 753, 759, 802], "frequencies_at_zone_boundary_cm-1": {"q = (0, 0, 1)": [-173, -173, -166, -166, -145, -145, 75, 75, 80, 80, 100, 100, 100, 101, 104, 104, 104, 106, 107, 107, 108, 108, 115, 116, 119, 119, 119, 119, 139, 139, 140, 146, 149, 167, 178, 178, 184, 185, 185, 193, 193, 193, 200, 209, 220, 220, 222, 222, 226, 227, 234, 234, 242, 253, 266, 266, 276, 276, 287, 288, 306, 306, 307, 307, 312, 315, 315, 325, 335, 335, 341, 342, 342, 344, 349, 352, 353, 360, 365, 365, 368, 370, 370, 385, 385, 420, 420, 430, 430, 432, 437, 437, 439, 439, 451, 454, 455, 455, 458, 465, 465, 469, 492, 499, 499, 513, 523, 523, 525, 526, 548, 567, 667, 691, 716, 735, 745, 760, 773, 800], "q = (1/2, 0, 1/2)": [-163, -156, -153, 69, 74, 83, 87, 88, 90, 99, 100, 105, 105, 106, 106, 109, 110, 111, 112, 114, 114, 115, 119, 120, 120, 121, 122, 139, 144, 171, 178, 184, 188, 193, 196, 200, 202, 202, 208, 209, 215, 216, 219, 222, 224, 231, 233, 234, 234, 239, 243, 250, 258, 258, 259, 262, 263, 271, 276, 278, 284, 287, 290, 307, 307, 313, 314, 316, 326, 326, 330, 335, 335, 348, 349, 350, 353, 363, 368, 372, 372, 376, 387, 396, 398, 399, 409, 413, 415, 421, 426, 431, 435, 445, 448, 448, 458, 462, 462, 477, 484, 487, 492, 497, 498, 498, 519, 525, 535, 542, 572, 575, 689, 702, 716, 720, 734, 763, 769, 797], "q = (1/2, 1/2, 0)": [81, 82, 90, 92, 94, 95, 97, 97, 98, 98, 101, 103, 103, 103, 103, 104, 108, 108, 110, 115, 117, 118, 122, 123, 150, 170, 170, 174, 182, 190, 191, 193, 198, 198, 200, 201, 205, 208, 213, 213, 214, 215, 218, 228, 229, 230, 235, 236, 236, 242, 244, 247, 249, 249, 253, 256, 265, 269, 269, 276, 278, 283, 285, 296, 298, 299, 302, 314, 317, 320, 321, 333, 341, 351, 354, 356, 359, 362, 374, 376, 377, 378, 381, 383, 393, 397, 398, 402, 423, 424, 433, 437, 440, 442, 447, 447, 450, 461, 462, 467, 470, 481, 484, 490, 505, 525, 530, 530, 539, 541, 570, 578, 695, 707, 714, 736, 739, 761, 777, 793]}, "dispersion_cm-1": {"(ζ, 0, 0)": {"ζ = 0": [-179, -162, -162, -144, -144, 0, 0, 0, 100, 100, 101, 101, 101, 104, 105, 106, 107, 107, 108, 109, 109, "…", 721, 735, 753, 759, 802], "ζ = 1/2*": [-163, -156, -154, 73, 75, 78, 80, 96, 99, 99, 101, 102, 104, 105, 106, "…", 730, 737, 756, 770, 797], "ζ = 1": [-173, -173, -166, -166, -145, -145, 75, 75, 80, 80, 100, 100, 100, 101, 104, 104, 104, 106, 107, 107, 108, 108, 115, 116, "…", 735, 745, 760, 773, 800]}, "(ζ, ζ, 0)": {"ζ = 0": [-179, -162, -162, -144, -144, 0, 0, 0, 100, 100, 101, 101, 101, 104, 105, 106, 107, 107, 108, 109, 109, "…", 721, 735, 753, 759, 802], "ζ = 1/4*": [-103, -61, 35, 44, 47, 55, 59, 94, 94, 94, 95, 96, 101, 102, 103, "…", 730, 735, 757, 764, 800], "ζ = 1/2": [81, 82, 90, 92, 94, 95, 97, 97, 98, 98, 101, 103, 103, 103, 103, "…", 736, 739, 761, 777, 793]}, "(0, 0, ζ)": {"ζ = 0": [-179, -179, -162, -162, -144, -144, 0, 0, 0, 100, 100, 101, 101, 101, 104, 105, 106, 107, 107, 108, 109, 109, 110, 116, "…", 726, 735, 753, 761, 802], "ζ = 1/2*": [-176, -176, -163, -163, -145, -145, 43, 43, 57, 99, 99, 100, 100, 103, 103, 104, 104, 104, 105, 106, 108, 111, "…", 732, 739, 761, 766, 801], "ζ = 1": [-173, -173, -166, -166, -145, -145, 75, 75, 80, 80, 100, 100, 100, 101, 104, 104, 104, 106, 107, 107, 108, 108, 115, 116, "…", 735, 745, 760, 773, 800]}}, "density_of_states": {"bin_width_cm-1": 50, "percent_of_modes": [1, 6, 15, 8, 12, 9, 10, 8, 9, 7, 5, 2, 0, 1, 3, 2, 0], "percent_imaginary": 2.3}, "mean_frequency_cm-1": null, "zero_point_energy_meV_per_atom": null, "vibrational_entropy_J_per_K_mol_atoms": null, "isochoric_heat_capacity_J_per_K_mol_atoms": null}, "ground_state": {"method": "r²SCAN", "program": "our DFT code", "energy_above_hull_meV_per_atom": 6, "magnetic_order": "none"}, "notes_on_the_results": {"notes": ["There are imaginary modes at 3 of the 4 wavevectors that were calculated. The lowest calculated mode is 179i cm⁻¹ at Γ. It has 52% of its kinetic energy on Ti and 48% on O, and moves the atoms mostly perpendicular to c. So the crystal would distort at 0 K, unless zero-point motion prevents it. Heat can make such a structure stable, which harmonic phonons can't show.", "The optical frequencies at Γ are without the shift of the longitudinal modes, which takes none above the highest.", "The sums over the modes don't count as values, since they need every mode to be real. With every imaginary mode, which is 2.3% of all, taken as a real one of the same size, the sums over the zone give a mean frequency of 310 cm⁻¹, a zero-point energy of 57.6 meV per atom, and at 298 K an entropy of 22.2 and a heat capacity of 20.2 J/(K·mol of atoms). The lowest gap in the spectrum runs from 583 to 667 cm⁻¹."]}, "run_times": {"this_property": ["Our DFT code, r²SCAN single point, 181 runs: from 21 s (40 atoms, 4×4×4 k-mesh) to 6.7 min (80 atoms, 32 k-points) on 16 vCPUs, summing to 4.4 h.", "Our DFT code, r²SCAN DFPT permittivity and Born charges with their ground state (40 atoms, 32 k-points, further k-points of its own for the field's response): 43 s on 16 vCPUs (AMD EPYC).", "phonopy, phonon spectrum and thermal properties from given force constants (40 atoms): 14 s on 4 vCPUs (AMD EPYC).", "phonopy, phonon density of states from given force constants (40 atoms): 9 s on 4 vCPUs (Intel Xeon).", "phonopy, phonon dispersion from given force constants (40 atoms): 2 s on 4 vCPUs (Intel Xeon).", "Together these used 71 vCPU-hours."]}}